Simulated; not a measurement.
{"property": "core-level binding energies and their shifts (XPS)", "surface": "bare Ru(0001)", "series": ["Core levels after adsorption of compounds of Hf on bare Ru(0001), changing the ligands", "Core levels after adsorption of Hf(MeCp)2Me(OMe) on the close-packed faces of bare metals, changing the metal", "Core levels after adsorption of Hf(MeCp)2Me(OMe) on the metals, nitrides and oxides that meet in selective deposition, changing the surface", "Core levels after adsorption of Hf(MeCp)2Me(OMe) on Ru(0001), changing how the surface is ended"], "slab": "The slab was cut from the bulk crystal, with 4 atomic layers. The lowest 2 are held at the bulk's places. Its pattern was then repeated in a wider cell. Here its cell has 100 Ru, Hf, 14 C, 20 H and O in all, on 1.57 nm², which makes 0.63 of the added species per nm².", "definition": "A binding energy is the energy that takes one electron out of that atom's core shell, with the other electrons relaxed and the nuclei held, as in the main line of an X-ray photoelectron spectrum (XPS). It counts from the Fermi level. For a shift from a gas, the clean face's work function is added. A shift is this line less the other, so that a positive one is a higher binding energy. Its initial-state part is the change in the depth of the shell's Kohn–Sham level without a hole, and its final-state part is the rest, which is negative where the hole is better screened. Satellites, multiplets and vibrations are left out.", "method": "Plane-wave PAW DFT in VASP 6.6.1, in r²SCAN, RPBE and PBEsol, all on that one structure, with a cutoff of 450 eV, real-space projectors, Gaussian smearing of 0.15 eV, a shifted 3×3 mesh, and the Coulomb kernel cut off across the vacuum. The PAW files are Ru, Hf_sv_GW, C, H and O. Each energy is the difference of two self-consistent total energies, with and without the hole (ΔSCF). The hole is spherical and has no spin, and the rest of the core is frozen. The runs have no spin. The electron goes to the Fermi level. Our own classical correction, for a charge and its mirror image with the calculated dipole, takes out the repulsion of the hole's periodic images. Charges are Bader's, from critic2, and count the hole's own. They're only a rough guide to a shift, since a hole makes its atom's basin swell, and the border between two atoms of one element moves easily. So a species' gain of Bader electrons overstates what the hole draws from the slab, most of all where its atom is bonded to the surface. A bond here is a distance within about 0.4 Å of the sum of two covalent radii.", "scale": "The calculation gives only differences, so each functional is made to match one measured line of each element, which no shift depends on: Hf 4f7/2 at 14.2 eV from the Fermi level in hafnium (as given by the X-Ray Data Booklet); O 1s at 539.9 eV in H2O gas (as given by Ozaki et al., 2016); C 1s at 290.84 eV in CH4 gas (as given by Wang and Chong, 2025); Ru 3d5/2 at 280 eV from the Fermi level in ruthenium (as given by the X-Ray Data Booklet).", "known_errors": "Our lab check was on faces of metals, clean and with atoms or small molecules. r²SCAN missed 19 measured shifts of the substrate's own top atoms by 0.07 eV on average, or 20% of their mean size (RPBE by 0.06 eV and PBEsol by 0.06 eV), and by 0.1 at most, and had the right sign in 15 of the 15 of 0.2 eV or more. It missed 34 binding energies by 0.20 eV on average, or 0.05% (RPBE by 0.26 eV and PBEsol by 0.27 eV), and by 0.7 at most. In a change of those from one species or surface to another it missed by 0.29 eV, or 23% of the changes' mean size. That met our own marks. It had no case like this one, with such a species on this sort of substrate, so these values' errors may be larger. A transition metal's own line in a compound is less sure: r²SCAN missed 6 measured shifts of Ti, Cr, Fe and Co between gases by 0.45 eV on average, or 18% (HSE06 by 0.30 eV). The scale of Hf is set in a metallic crystal, and carries over to other materials less well. On such scales r²SCAN's binding energies of gases were off from measurements by -0.1 to +0.1 eV for Sn, -1.2 to -0.3 eV for Ti, -1.1 to -0.3 eV for Cr, +0.3 to +0.4 eV for Fe and +0.2 to +0.9 eV for Co (at most 0.3%), and no other element was tested. A distance between such a line and another element's has that error too, and shifts between like compounds should be surer. On the molecules by which we chose the PAW files, r²SCAN's shifts differed on average from those of all-electron PySCF, whose whole core relaxes, by 0.04 eV for Hf (2%; 3 molecules; 0.25 eV in the final-state part alone), 0.03 eV for O (2%; 8 molecules; 0.05 eV in the final-state part alone), 0.05 eV for C (1%; 10 molecules; 0.03 eV in the final-state part alone) and 0.34 eV for Ru (5%; 3 molecules; 0.07 eV in the final-state part alone). In tests on Al, Cu or Ru, a line moved by 0.02 eV on average and 0.07 at most with the holes twice as far apart, at the same coverage (6 holes, in PBEsol); by 0.01 eV on average and 0.02 at most with a finer k-mesh (6 holes, in PBEsol); by 0.04 eV on average and 0.14 at most with a cutoff of 600 eV and exact projectors (6 holes, in r²SCAN). At the top of a tall species the holes' distance moved one by 0.11 eV. No thicker slab of a metal was tested. No shift of a surface species from a free molecule was checked against measurements, and such a one also has the error of the face's vacuum level. The lines are for this coverage, and include the field of the species in the other cells. In three PBEsol tests outside metals, a quarter of the coverage moved a line by 0.14 to 0.37 eV, or 14 to 27% of the species' change to the vacuum level. A line also depends on its structure: bonds 0.02 Å shorter moved one molecule's Hf 4f by 0.22 eV.", "doubts_on_the_structure": ["It counts as whole, but has 5 Hf–C bonds stretched by over 18%, and so has gone part of the way to a reaction."], "not_calculated": "The lines of 4 further sorts of atom in or beside the species.", "substrate": {"about": "Its own lines are of a hole in a supercell of 96 atoms of the bulk crystal, at the slab's calculated lattice. The scales' crystals have lattices of their own, so even a pure metal's line can differ a little from the one that sets its scale.", "binding_energy_eV": {"Ru 3d5/2": {"r²SCAN": 279.99, "RPBE": 280.0, "PBEsol": 279.99}}, "clean_face's_work_function_eV": {"r²SCAN": 5.05, "RPBE": 4.87, "PBEsol": 5.17}, "work_function_with_the_species_in_r²SCAN_eV": 3.68}, "lines": [{"line": "Hf 4f7/2", "atom": "Hf1", "which_is": "Hf in Hf(MeCp)2Me(OMe), bonded to O and 7 C, and to 3 Ru of the surface", "atoms_like_it_with_itself": 1, "bond_lengths_ang": {"O": [1.97], "C": "2.38 to 2.78", "surface Ru": [2.67, 3.13, 3.51]}, "height_over_the_clean_face's_outermost_heavy_atom_ang": 2.4, "binding_energy_eV": {"r²SCAN": 15.52, "RPBE": 15.39, "PBEsol": 15.3}, "shifts": [{"from": "free Hf(MeCp)2Me(OMe)'s Hf bonded to O and 11 C", "eV": {"r²SCAN": -0.26, "RPBE": -0.36, "PBEsol": -0.14}, "initial-state_part_in_r²SCAN_eV": 2.09, "final-state_part_in_r²SCAN_eV": -2.35}], "in_r²SCAN": {"bader_charge_without_and_with_the_hole_e": [2.04, 1.77], "species'_gain_of_bader_electrons_with_the_hole": 1.04, "correction_for_the_hole's_images_already_included_eV": 0.0}}, {"line": "O 1s", "atom": "O2", "which_is": "O in Hf(MeCp)2Me(OMe), bonded to C and Hf, and to Ru of the surface", "atoms_like_it_with_itself": 1, "bond_lengths_ang": {"C": [1.41], "Hf": [1.97], "surface Ru": [2.17]}, "height_over_the_clean_face's_outermost_heavy_atom_ang": 2.2, "binding_energy_eV": {"r²SCAN": 531.74, "RPBE": 531.71, "PBEsol": 531.86}, "shifts": [{"from": "free Hf(MeCp)2Me(OMe)'s O bonded to C and Hf", "eV": {"r²SCAN": 0.35, "RPBE": 0.23, "PBEsol": 0.42}, "initial-state_part_in_r²SCAN_eV": 2.72, "final-state_part_in_r²SCAN_eV": -2.37}], "in_r²SCAN": {"bader_charge_without_and_with_the_hole_e": [-1.18, -0.74], "species'_gain_of_bader_electrons_with_the_hole": 0.63, "correction_for_the_hole's_images_already_included_eV": 0.0}}, {"line": "C 1s", "atom": "C3", "which_is": "C in Hf(MeCp)2Me(OMe), bonded to 3 H and Hf, and to 3 Ru of the surface", "atoms_like_it_with_itself": 1, "bond_lengths_ang": {"H": [1.11, 1.13, 1.17], "Hf": [2.78], "surface Ru": [2.16, 2.3, 2.51]}, "height_over_the_clean_face's_outermost_heavy_atom_ang": 1.8, "binding_energy_eV": {"r²SCAN": 284.71, "RPBE": 284.73, "PBEsol": 284.8}, "shifts": [{"from": "free Hf(MeCp)2Me(OMe)'s C bonded to 3 H and Hf", "eV": {"r²SCAN": 1.58, "RPBE": 1.44, "PBEsol": 1.66}, "initial-state_part_in_r²SCAN_eV": 4.3, "final-state_part_in_r²SCAN_eV": -2.72}], "in_r²SCAN": {"bader_charge_without_and_with_the_hole_e": [-0.4, -1.12], "species'_gain_of_bader_electrons_with_the_hole": 0.77, "correction_for_the_hole's_images_already_included_eV": 0.0}}, {"line": "C 1s", "atom": "C4", "which_is": "C in Hf(MeCp)2Me(OMe), bonded to H, 2 C and Hf, and to Ru of the surface", "atoms_like_it_with_itself": 1, "bond_lengths_ang": {"H": [1.12], "C": [1.43, 1.43], "Hf": [2.45], "surface Ru": [2.53]}, "height_over_the_clean_face's_outermost_heavy_atom_ang": 2.6, "binding_energy_eV": {"r²SCAN": 284.54, "RPBE": 284.51, "PBEsol": 284.57}, "shifts": [{"from": "free Hf(MeCp)2Me(OMe)'s C bonded to H, 2 C and Hf (the mean of 4 such atoms, at 289.76 eV in r²SCAN, which lie from 289.61 to 289.86)", "eV": {"RPBE": -0.3, "PBEsol": -0.11}, "initial-state_part_in_r²SCAN_eV": 2.06, "final-state_part_in_r²SCAN_eV": -2.23}], "in_r²SCAN": {"bader_charge_without_and_with_the_hole_e": [-0.34, -1.29], "species'_gain_of_bader_electrons_with_the_hole": 0.67, "correction_for_the_hole's_images_already_included_eV": -0.01}}, {"line": "C 1s", "atom": "C5", "which_is": "C in Hf(MeCp)2Me(OMe), bonded to 3 H and C, and to Ru of the surface", "atoms_like_it_with_itself": 1, "bond_lengths_ang": {"H": [1.09, 1.1, 1.14], "C": [1.48], "surface Ru": [2.61]}, "height_over_the_clean_face's_outermost_heavy_atom_ang": 2.6, "binding_energy_eV": {"r²SCAN": 284.41, "RPBE": 284.38, "PBEsol": 284.34}, "shifts": [{"from": "free Hf(MeCp)2Me(OMe)'s C bonded to 3 H and C (the one at 290.54 eV in r²SCAN, 1.50 Å from its heavy neighbour)", "eV": {"r²SCAN": -1.09, "RPBE": -1.22, "PBEsol": -1.03}, "initial-state_part_in_r²SCAN_eV": 1.67, "final-state_part_in_r²SCAN_eV": -2.76}], "in_r²SCAN": {"bader_charge_without_and_with_the_hole_e": [-0.1, -1.17], "species'_gain_of_bader_electrons_with_the_hole": 0.56, "correction_for_the_hole's_images_already_included_eV": -0.01}}, {"line": "C 1s", "atom": "C6", "which_is": "C in Hf(MeCp)2Me(OMe), bonded to 3 H and O", "atoms_like_it_with_itself": 1, "bond_lengths_ang": {"H": [1.09, 1.09, 1.1], "O": [1.41]}, "height_over_the_clean_face's_outermost_heavy_atom_ang": 2.9, "binding_energy_eV": {"r²SCAN": 286.02, "RPBE": 285.94, "PBEsol": 285.87}, "shifts": [{"from": "free Hf(MeCp)2Me(OMe)'s C bonded to 3 H and O", "eV": {"r²SCAN": -0.66, "RPBE": -0.81, "PBEsol": -0.67}, "initial-state_part_in_r²SCAN_eV": 1.74, "final-state_part_in_r²SCAN_eV": -2.4}], "in_r²SCAN": {"bader_charge_without_and_with_the_hole_e": [0.47, -0.58], "species'_gain_of_bader_electrons_with_the_hole": 0.57, "correction_for_the_hole's_images_already_included_eV": -0.01}}, {"line": "C 1s", "atom": "C7", "which_is": "C in Hf(MeCp)2Me(OMe), bonded to H, 2 C and Hf", "atoms_like_it_with_itself": 1, "bond_lengths_ang": {"H": [1.09], "C": [1.43, 1.46], "Hf": [2.38]}, "height_over_the_clean_face's_outermost_heavy_atom_ang": 3.8, "binding_energy_eV": {"r²SCAN": 283.96, "RPBE": 283.95, "PBEsol": 284.03}, "shifts": [{"from": "free Hf(MeCp)2Me(OMe)'s C bonded to H, 2 C and Hf (the mean of 4 such atoms, at 289.85 eV in r²SCAN, which lie from 289.80 to 289.94)", "eV": {"r²SCAN": -0.85, "RPBE": -0.94, "PBEsol": -0.73}, "initial-state_part_in_r²SCAN_eV": 1.05, "final-state_part_in_r²SCAN_eV": -1.9}], "in_r²SCAN": {"bader_charge_without_and_with_the_hole_e": [-0.34, -1.31], "species'_gain_of_bader_electrons_with_the_hole": 0.71, "correction_for_the_hole's_images_already_included_eV": -0.02}}, {"line": "C 1s", "atom": "C8", "which_is": "C in Hf(MeCp)2Me(OMe), bonded to H, 2 C and Hf", "atoms_like_it_with_itself": 3, "bond_lengths_ang": {"H": [1.08], "C": [1.4, 1.43], "Hf": [2.5]}, "height_over_the_clean_face's_outermost_heavy_atom_ang": 3.1, "binding_energy_eV": {"r²SCAN": 284.51, "RPBE": 284.45, "PBEsol": 284.51}, "shifts": [{"from": "free Hf(MeCp)2Me(OMe)'s C bonded to H, 2 C and Hf (the weighted mean of 8 such atoms, at 289.82 eV in r²SCAN, which lie from 289.61 to 289.94)", "eV": {"r²SCAN": -0.26, "RPBE": -0.41, "PBEsol": -0.22}, "initial-state_part_in_r²SCAN_eV": 1.93, "final-state_part_in_r²SCAN_eV": -2.19}], "in_r²SCAN": {"bader_charge_without_and_with_the_hole_e": [-0.14, -1.29], "species'_gain_of_bader_electrons_with_the_hole": 0.73, "range_of_the_like_atoms'_initial-state_shifts_from_this_one_eV": [-0.04, 0.08], "correction_for_the_hole's_images_already_included_eV": -0.01}}, {"line": "C 1s", "atom": "C9", "which_is": "C in Hf(MeCp)2Me(OMe), bonded to 3 C and Hf", "atoms_like_it_with_itself": 1, "bond_lengths_ang": {"C": [1.4, 1.43, 1.49], "Hf": [2.57]}, "height_over_the_clean_face's_outermost_heavy_atom_ang": 3.5, "binding_energy_eV": {"r²SCAN": 284.83, "RPBE": 284.75, "PBEsol": 284.86}, "shifts": [{"from": "free Hf(MeCp)2Me(OMe)'s C bonded to 3 C and Hf", "eV": {"r²SCAN": -0.11, "RPBE": -0.26, "PBEsol": -0.07}, "initial-state_part_in_r²SCAN_eV": 1.97, "final-state_part_in_r²SCAN_eV": -2.08}], "in_r²SCAN": {"bader_charge_without_and_with_the_hole_e": [-0.01, -1.26], "species'_gain_of_bader_electrons_with_the_hole": 0.74, "correction_for_the_hole's_images_already_included_eV": -0.01}}, {"line": "Ru 3d5/2", "atom": "Ru10", "which_is": "surface Ru bonded to H and 9 Ru, and to C of the species", "atoms_like_it_with_itself": 2, "bond_lengths_ang": {"H": [2.01], "Ru": "2.59 to 2.75", "species C": [2.61]}, "height_over_the_clean_face's_outermost_heavy_atom_ang": 0.0, "binding_energy_eV": {"r²SCAN": 279.68, "RPBE": 279.69, "PBEsol": 279.73}, "shifts": [{"from": "the substrate's own line", "eV": {"r²SCAN": -0.31, "RPBE": -0.3, "PBEsol": -0.27}, "initial-state_part_in_r²SCAN_eV": -0.27, "final-state_part_in_r²SCAN_eV": -0.04}], "in_r²SCAN": {"bader_charge_without_and_with_the_hole_e": [0.01, -0.26], "range_of_the_like_atoms'_initial-state_shifts_from_this_one_eV": [0.0, 0.1], "correction_for_the_hole's_images_already_included_eV": 0.0}}, {"line": "Ru 3d5/2", "atom": "Ru11", "which_is": "surface Ru bonded to 9 Ru, and to C and Hf of the species", "atoms_like_it_with_itself": 2, "bond_lengths_ang": {"Ru": "2.62 to 2.89", "species C": [2.16], "species Hf": [2.67]}, "height_over_the_clean_face's_outermost_heavy_atom_ang": 0.1, "binding_energy_eV": {"r²SCAN": 279.75, "RPBE": 279.76, "PBEsol": 279.75}, "shifts": [{"from": "the substrate's own line", "eV": {"r²SCAN": -0.25, "RPBE": -0.24, "PBEsol": -0.24}, "initial-state_part_in_r²SCAN_eV": -0.3, "final-state_part_in_r²SCAN_eV": 0.05}], "in_r²SCAN": {"bader_charge_without_and_with_the_hole_e": [-0.15, -0.41], "correction_for_the_hole's_images_already_included_eV": 0.0}}, {"line": "Ru 3d5/2", "atom": "Ru12", "which_is": "surface Ru bonded to 9 Ru, and to O of the species", "atoms_like_it_with_itself": 1, "bond_lengths_ang": {"Ru": "2.60 to 2.89", "species O": [2.17]}, "height_over_the_clean_face's_outermost_heavy_atom_ang": 0.1, "binding_energy_eV": {"r²SCAN": 279.82, "RPBE": 279.82, "PBEsol": 279.84}, "shifts": [{"from": "the substrate's own line", "eV": {"r²SCAN": -0.18, "RPBE": -0.18, "PBEsol": -0.15}, "initial-state_part_in_r²SCAN_eV": -0.15, "final-state_part_in_r²SCAN_eV": -0.03}], "in_r²SCAN": {"bader_charge_without_and_with_the_hole_e": [0.03, -0.24], "correction_for_the_hole's_images_already_included_eV": 0.0}}, {"line": "Ru 3d5/2", "atom": "Ru13", "which_is": "surface Ru bonded to 9 Ru, and to Hf of the species", "atoms_like_it_with_itself": 1, "bond_lengths_ang": {"Ru": "2.61 to 2.74", "species Hf": [3.51]}, "height_over_the_clean_face's_outermost_heavy_atom_ang": 0.1, "binding_energy_eV": {"r²SCAN": 279.62, "RPBE": 279.63, "PBEsol": 279.67}, "shifts": [{"from": "the substrate's own line", "eV": {"r²SCAN": -0.38, "RPBE": -0.36, "PBEsol": -0.32}, "initial-state_part_in_r²SCAN_eV": -0.3, "final-state_part_in_r²SCAN_eV": -0.08}], "in_r²SCAN": {"bader_charge_without_and_with_the_hole_e": [0.01, -0.26], "correction_for_the_hole's_images_already_included_eV": 0.0}}], "agreement_of_the_functionals": {"shifts_whose_sign_they_agree_on": 12, "shifts_whose_sign_they_disagree_on": 0, "other_shifts_within_0.1_eV_of_zero_in_one_or_more": 1, "their_mean_span": "0.15 eV, or 30% of the shifts' mean size"}, "clean_face's_top_atoms'_binding_energies_in_r²SCAN_eV": ["Ru bonded to 9 Ru, 0.0 Å deep: 279.65", "Ru bonded to 12 Ru, 2.0 Å deep: 280.16"], "structure": {"about": "In Å, with z along the outward normal. The atoms with lines are numbered, and the rest of the species and the slab's nearest atoms follow.", "cell_ang": [[13.485, 0.0, 0.0], [-6.743, 11.678, 0.0], [0.0, 0.0, 22.0]], "atoms": ["Hf1 0.00 0.00 0.00", "O2 0.61 1.87 -0.19", "C3 -2.01 -1.80 -0.65", "C4 2.08 -1.29 0.19", "C5 -3.41 3.79 0.22", "C6 1.03 3.05 0.44", "C7 -1.88 0.57 1.35", "C8 1.06 -2.14 0.74", "C9 2.31 -0.22 1.10", "Ru10 -3.52 3.79 -2.39", "Ru11 -0.90 -0.97 -2.32", "Ru12 0.54 1.53 -2.33", "Ru13 -2.19 1.45 -2.33", "C 1.37 -0.36 2.14", "C 3.37 0.81 0.99", "C 0.60 -1.54 1.92", "H 1.28 0.31 2.99", "H 3.29 1.40 0.06", "H 4.36 0.35 0.96", "H 3.34 1.52 1.82", "H 2.82 -1.61 -0.59", "H 0.72 -3.07 0.30", "H -0.17 -1.93 2.57", "C -1.81 2.78 1.96", "C -2.63 2.68 0.81", "C -2.66 1.33 0.40", "C -1.39 1.51 2.31", "H -1.58 3.70 2.47", "H -4.38 3.45 -0.17", "H -2.81 4.33 -0.58", "H -3.61 4.60 0.93", "H -3.45 0.91 -0.22", "H -2.18 -0.43 1.66", "H -0.82 1.26 3.20", "H -3.02 -1.36 -0.41", "H -2.21 -2.95 -0.59", "H -1.52 -1.78 0.34", "H 0.26 3.83 0.33", "H 1.97 3.42 -0.01", "H 1.20 2.86 1.51", "Ru -2.16 -3.26 -2.42", "Ru 1.90 -0.92 -2.31", "Ru -3.55 -0.91 -2.42", "Ru 1.91 3.80 -2.43", "Ru 3.26 1.45 -2.42", "Ru -3.50 8.41 -2.43", "Ru -2.17 4.55 -4.46", "Ru -4.87 4.55 -4.47", "Ru -0.83 2.20 -4.44", "Ru -3.52 2.21 -4.45", "Ru 1.88 2.21 -4.47", "Ru -2.16 -0.11 -4.45", "Ru -0.81 -2.46 -4.49", "Ru -0.81 3.82 -2.44", "Ru -2.15 6.14 -2.42", "Ru 4.61 -0.90 -2.43", "Ru 0.53 -0.12 -4.44", "Ru -4.92 1.42 -2.42", "Ru -4.88 6.13 -2.43", "Ru -6.24 3.78 -2.42", "Ru 0.55 -3.28 -2.42", "Ru -4.91 -3.25 -2.42", "Ru 3.22 6.10 -2.42", "Ru -7.56 6.09 -2.42"]}, "run_times": ["the ground state of a slab in VASP, in PBEsol and then RPBE and then r²SCAN (136 atoms): 5,601 s on 16 vCPUs (Intel Xeon).", "a core hole of a slab in VASP, in PBEsol and then RPBE and then r²SCAN, 13 runs (136 atoms): 4,085 to 18,215 s each on 16 vCPUs (AMD EPYC, Intel Xeon)."]}